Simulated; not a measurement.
{"formula": "BaPdGeSi2", "space_group": "I4mm", "property": "band gap", "method": {"name": "HSE06, without phonons or spin–orbit coupling", "program": "dft", "known_error": "In our tests HSE06 closed several narrow gaps, of up to 0.3 eV, and an optical one of 0.75 eV. A zero can also be false where the real crystal has a lower symmetry."}, "structure": {"cell": {"a": 4.454, "c": 10.417}, "sites": [["Ba", "2a", 0, 0, 0], ["Pd", "2a", 0, 0, 0.3463], ["Ge", "2a", 0, 0, 0.6101], ["Si", "4b", 0, 0.5, 0.2468]], "relaxed_in": "r²SCAN", "starting_structure": "a calculated one from the Open Quantum Materials Database"}, "values": {"band_gap_eV": 0.0}, "ground_state": {"method": "r²SCAN", "program": "dft", "energy_above_hull_meV_per_atom": 54, "band_gap_eV": 0.0, "magnetic_order": "none"}, "run_times": {"this_property": ["HSE06 single point with band energies (5 atoms, 147 k-points, bands at 7 k-points): 16 s on 16 vCPUs (AMD EPYC)."]}}